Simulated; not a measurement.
{"formula": "Cs2CeS3", "space_group": "Cmcm", "property": "spin–orbit splittings at the band edges", "method": {"name": "r²SCAN with spin–orbit coupling", "program": "dft", "known_error": "In our tests on 11 semiconductors with no atom heavier than tellurium, r²SCAN's split-off energies were typically 5% under the measured ones (in Carrier and Wei, arXiv:cond-mat/0403409), while its gaps are usually too narrow, and its spin splittings have had only one test against measurement (Sakano et al., arXiv:1205.3005)."}, "notes": ["The bands, and so the gap, were made self-consistent with spin–orbit coupling, with no atom moved.", "The crystal has an inversion, which with time reversal keeps every level twofold, so no band's spins are split.", "Coordinates of k are in the reciprocal axes of the conventional cell.", "The remaining notes are on the crystal's structure and ground state.", "r²SCAN leaves the 4f electron of trivalent Ce at the Fermi level, which can make an insulator a metal. A partly filled 4f shell has several states in r²SCAN, and a calculation can end in one that is up to 0.1 eV per atom above the lowest.", "The gap in r²SCAN+rVV10 is typically 20 to 30% too narrow, by our tests."], "caution": "The crystal's structure or ground state is in some doubt; see the notes after the results.", "structure": {"cell": {"a": 12.908, "b": 9.283, "c": 7.364}, "sites": [["Cs", "8g", 0.1588, 0.1608, 0.25], ["Ce", "4c", 0, 0.5895, 0.25], ["S", "4c", 0, 0.8598, 0.25], ["S", "8e", 0.3619, 0, 0]], "relaxed_in": "r²SCAN+rVV10", "starting_structure": "a calculated one from the Alexandria database"}, "values": {"r²SCAN_gap_without_the_coupling_eV": 1.39, "r²SCAN_gap_with_the_coupling_eV": 1.25, "valence_top_at": "zone-boundary point k = (1, 0, 0)", "conduction_bottom_at": "near k = (0.5, 0.5, 0.17)", "valence_spin_splitting_meV": 0, "valence_spin_splitting_coefficient_α_eV_Å": 0, "conduction_spin_splitting_meV": 0, "conduction_spin_splitting_coefficient_α_eV_Å": 0}, "ground_state": {"method": "r²SCAN+rVV10", "program": "dft", "energy_above_hull_meV_per_atom": 65, "magnetic_order": "none"}, "notes_on_the_results": {"notes": ["Without the coupling, neither edge is a threefold level that lies clear of the other bands, so no split-off energy is given.", "The remaining notes are on the crystal's structure and ground state.", "Its Ce comes out tetravalent, with no moment, which is doubtful in a compound without N, O, F or Cl: in our tests Ce was trivalent in all 30 such compounds that had a gap and a measured structure, though most of their formulas ask for that. So the real crystal, if it exists, may have moments on Ce, and then a narrower gap or none, whatever the method's usual error."]}, "run_times": {"this_property": ["r²SCAN single point, 2 runs (12 atoms): 23 s (3×3×3 k-mesh) and 40 s (105 k-points) on 4 vCPUs.", "r²SCAN single point with band energies (12 atoms, 3×3×3 k-mesh, bands at 58 k-points): 30 s on 4 vCPUs (Intel Xeon 6975P-C).", "r²SCAN single point with band energies (12 atoms, 3×3×3 k-mesh, bands at 30 k-points): 3 s on one H100 GPU.", "r²SCAN+SOC single point with band energies (12 atoms, 3×3×3 k-mesh, with a search for the band edges over many further k-points): 9 s on 16 vCPUs (AMD EPYC).", "Together these used 8.6 vCPU-minutes and 3 s of an H100."]}}